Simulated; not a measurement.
{"formula": "Ni3TeO6", "space_group": "R-3", "property": "magnetic ordering temperature, exchange couplings and magnons", "method": {"name": "r²SCAN+U (U = 2.4 eV on Ni) fit to collinear orders' energies, with a classical Monte Carlo", "program": "The DFT code and UppASD 6.0.2", "known_error": "On oxides and fluorides with a U it was mostly too low, and came within a quarter of the measured ordering temperature for 7 of 9 in our first test but only 1 of 11 in a second, where it gave 0.1 to 2 times the measured one, and it was far too high for a ferromagnetic iodide."}, "notes": ["These values belong to the calculated collinear order, which may well not be the real one, and another order would have others.", "The couplings are from the energies of collinear orders, with the relaxed crystal held. 41 runs were made, in cells of up to 40 atoms. The k-meshes have 24 to 54 points.", "The model leaves out anisotropy, which can hold a collinear order against a small gain.", "The Curie–Weiss temperature is much rougher than an ordering temperature, and can have the wrong sign where couplings compete.", "A coupling's neighbours are the number of such pairs that an atom of its first site has, on average.", "With the same couplings, quantum spins S would have mean-field and Curie–Weiss temperatures (S + 1)/S times as large as these classical ones.", "With a U the couplings and magnons may still be too strong. Classical spins order too low, which can hide that in the temperature.", "The values leave out spin–orbit coupling.", "The remaining notes are on the crystal's structure and ground state.", "In our tests on oxides of divalent Mn or Ni, the gap in r²SCAN with a U was mostly too narrow, by up to 1.8 eV.", "r²SCAN+U can choose the wrong magnetic order, or give one to a crystal that really has none."], "caution": "Some of these results are doubtful; see the notes after them.", "structure": {"cell": {"a": 8.555, "c": 10.311}, "sites": [["Ni", "18f", 0.0446, 0.2644, 0.2088], ["Te", "3a", 0, 0, 0], ["Te", "3b", 0, 0, 0.5], ["O", "18f", 0.0259, 0.1882, 0.8837], ["O", "18f", 0.0302, 0.2026, 0.3989]], "relaxed_in": "r²SCAN+U (U = 2.4 eV on Ni)", "starting_structure": "a calculated one from the Alexandria database"}, "values": {"neel_temperature_K": null, "mean_field_temperature_K": null, "curie_weiss_temperature_K": -26, "model_keeps_the_order": false, "magnon_bandwidth_meV": null, "mean_spins_with_what_they_induce_μB": {"Ni": 2.0}, "chief_couplings": [{"pair": "Ni–Ni", "distance_Å": 3.14, "neighbours": 1, "spins": "opposed", "J_meV": 1.59}, {"pair": "Ni–Ni", "distance_Å": 3.19, "neighbours": 2, "spins": "33% opposed", "J_meV": 0.35}, {"pair": "Ni–Ni", "distance_Å": 3.25, "neighbours": 1, "spins": "opposed", "J_meV": -1.57}, {"pair": "Ni–Ni", "distance_Å": 3.63, "neighbours": 2, "spins": "67% opposed", "J_meV": -0.8}, {"pair": "Ni–Ni", "distance_Å": 3.74, "neighbours": 2, "spins": "67% opposed", "J_meV": -0.48}, {"pair": "Ni–Ni", "distance_Å": 4.39, "neighbours": 2, "spins": "33% opposed", "J_meV": -0.16}, {"pair": "Ni–Ni", "distance_Å": 4.79, "neighbours": 2, "spins": "33% opposed", "J_meV": 0.07}, {"pair": "Ni–Ni", "distance_Å": 5.18, "neighbours": 2, "spins": "67% opposed", "J_meV": -0.32}, {"pair": "Ni–Ni", "distance_Å": 5.32, "neighbours": 2, "spins": "67% opposed", "J_meV": 0.06}, {"pair": "Ni–Ni", "distance_Å": 5.67, "neighbours": 2, "spins": "33% opposed", "J_meV": 0.05}, {"pair": "Ni–Ni", "distance_Å": 5.73, "neighbours": 2, "spins": "33% opposed", "J_meV": 0.15}, {"pair": "Ni–Ni", "distance_Å": 6.02, "neighbours": 1, "spins": "opposed", "J_meV": -1.53}, {"pair": "Ni–Ni", "distance_Å": 6.02, "neighbours": 2, "spins": "parallel", "J_meV": 0.1}, {"pair": "Ni–Ni", "distance_Å": 6.02, "neighbours": 2, "spins": "parallel", "J_meV": 0.07}, {"pair": "Ni–Ni", "distance_Å": 6.02, "neighbours": 1, "spins": "opposed", "J_meV": 0.03}, {"pair": "Ni–Ni", "distance_Å": 6.05, "neighbours": 2, "spins": "67% opposed", "J_meV": 0.05}, {"pair": "Ni–Ni", "distance_Å": 6.17, "neighbours": 2, "spins": "67% opposed", "J_meV": -0.69}, {"pair": "Ni–Ni", "distance_Å": 6.2, "neighbours": 1, "spins": "opposed", "J_meV": -1.1}, {"pair": "Ni–Ni", "distance_Å": 6.2, "neighbours": 1, "spins": "opposed", "J_meV": -0.01}, {"pair": "Ni–Ni", "distance_Å": 6.36, "neighbours": 2, "spins": "33% opposed", "J_meV": -0.41}, {"pair": "Ni–Ni", "distance_Å": 6.76, "neighbours": 2, "spins": "33% opposed", "J_meV": -0.09}, {"pair": "Ni–Ni", "distance_Å": 7.03, "neighbours": 2, "spins": "67% opposed", "J_meV": 0.0}, {"pair": "Ni–Ni", "distance_Å": 7.19, "neighbours": 2, "spins": "67% opposed", "J_meV": -0.01}, {"pair": "Ni–Ni", "distance_Å": 7.4, "neighbours": 2, "spins": "33% opposed", "J_meV": 0.0}]}, "measured": ["Measured on Ni3TeO6 (R3): Curie-Weiss temperature -49 K (from the magnetic susceptibility)."], "ground_state": {"method": "r²SCAN+U", "program": "dft", "energy_above_hull_meV_per_atom": 39, "magnetic_order": "antiferromagnetic"}, "notes_on_the_results": {"notes": ["They are fitted to E = −Σ J e·e over pairs of unit vectors, so a positive J favours parallel spins. There are 25 couplings, out to 7.4 Å, which take in those of longer bonds. Of the couplings, 1 is too small to tell from none, and taken as none. The fit has no separate term for one bond within that reach, at 7.33 Å, so its coupling is either missing or taken in by others. The fit misses the energies by 0.01 meV per spin, where those energies span 5.5 meV per spin.", "All of one atom's couplings add up to: Ni +4.37 meV. In such a sum each counts as positive where it favours this order. In the model, parallel spins lie 5.5 meV per spin above this order, with the structure held.", "Cooled in UppASD, the model ends in a spiral or canted state, 1.1 meV per spin below this order. That gain is 32.8% of the cooled state's energy. In that state the Ni–Ni pairs at 3.14 Å that are opposed in this order have a mean cosine of +0.42, and the Ni–Ni pairs at 3.63 Å that are parallel in this order have a mean cosine of −0.57.", "In a classical Monte Carlo (UppASD) the cooled state orders at 13 K, against 26 K in mean field. Since that state isn't the collinear order that was calculated, neither of its temperatures is given as a value.", "The remaining notes are on the crystal's structure and ground state.", "The crystal lies 39 meV per atom above another structure of this formula, a measured one (COD 2211031) in space group R3."]}, "run_times": {"this_property": ["r²SCAN+U single point, 39 runs (spin-polarised): from 8 s (40 atoms, 3×3×3 k-mesh) to 36 s (40 atoms, 24 k-points) on 16 vCPUs (AMD EPYC), summing to 14 min.", "r²SCAN+U single point, 2 runs (20 atoms, 54 k-points, spin-polarised): 21 to 25 s each on 4 vCPUs (AMD EPYC).", "UppASD, classical Heisenberg Monte Carlo temperature scan with the model's ground state (6 spins and 126 couplings per cell, supercells of some thousands of spins): 50 s on 16 vCPUs (AMD EPYC).", "Together these used 4.0 vCPU-hours."]}}